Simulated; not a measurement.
{"formula": "MoIr", "space_group": "Pmma", "property": "electron–phonon coupling and superconductivity", "method": {"name": "Harmonic phonons and their coupling to the electrons by linear response in PBEsol, with spin–orbit coupling, and then the isotropic Eliashberg equations, with an assumed μ* of 0.13, the conventional value (arXiv:cond-mat/9604124), which we take at the phonons' root mean square energy", "program": "dft", "known_error": "In our tests on 11 heavy superconductors it gave 0.4 to 3.4 times the measured transition temperatures, and typically 0.8 times."}, "notes": ["The mesh of phonons stands for a supercell 13 Å wide. The electrons' smearing of 0.4 eV, with which the phonons were calculated, can hide a weak charge-density wave. For the sums over the Fermi surface, the phonons and their coupling were interpolated onto a much denser mesh.", "Our own script gets the gap at 0 K, which is Δ and not 2Δ, from the isotropic transition by Mitrović's fit, the coherence length from that gap, and the penetration depth from λ and the plasma energy, as means over directions for a crystal without defects.", "It's in PBEsol since we don't run r²SCAN's linear response with spin–orbit coupling."], "caution": "Some of these results are doubtful; see the notes after them.", "structure": {"cell": {"a": 4.43, "b": 2.76, "c": 4.819}, "sites": [["Mo", "2e", 0.25, 0, 0.1707], ["Ir", "2f", 0.25, 0.5, 0.6756]], "relaxed_in": "r²SCAN", "starting_structure": "a measured one from the Crystallography Open Database"}, "values": {"electron_phonon_coupling_lambda": 0.45, "lambda_by_the_element_that_moves": {"Mo": 0.25, "Ir": 0.2}, "three_lowest_branches_share_of_lambda_percent": 23, "most_strongly_coupled_share_of_the_zone_that_gives_half_of_lambda_percent": 41, "superconducting_temperature_K": 0.91, "superconducting_temperature_at_other_mu_star_K": {"0.10": 1.8, "0.16": 0.38}, "superconducting_temperature_anisotropic_K": 1.1, "superconducting_temperature_by_mcmillans_formula_K": 1.0, "superconducting_temperature_by_allen_and_dynes_formula_K": 1.0, "superconducting_gap_meV": 0.14, "gap_spread_percent": 72, "london_penetration_depth_nm": 37, "coherence_length_nm": 610, "sommerfeld_coefficient_with_phonon_enhancement_mJ_per_K2_per_mol_of_formula_units": 4.6, "states_of_both_spins_at_fermi_level_per_eV_per_atom": 0.67, "plasma_energy_eV": 6.4, "root_mean_square_fermi_speed_1e6_m_per_s": 0.58, "coupling_weighted_logarithmic_mean_phonon_energy_meV": 21, "coupling_weighted_root_mean_square_phonon_energy_meV": 22, "lambda_times_mean_square_phonon_energy_meV2": 230, "phonon_energy_below_which_half_of_lambda_lies_meV": 23, "highest_phonon_energy_meV": 34}, "measured": ["Measured: superconducting temperature 8.8 K (orthorhombic).", "Measured: superconducting temperature 8.8 K (atomically ordered)."], "ground_state": {"method": "r²SCAN", "program": "dft", "energy_above_hull_meV_per_atom": 0, "magnetic_order": "none"}, "notes_on_the_results": {"notes": ["The values aren't for the structure given, but for the one to which it relaxes again in PBEsol without spin–orbit coupling, where its volume is 1.4% smaller.", "The anisotropic transition temperature is from equations that let the gap vary over the Fermi surface, and follow the density of states away from the Fermi level. At a quarter of that temperature, the middle 90% of the states at the Fermi level have gaps of 0.10 to 0.22 meV, a spread of 72% of their mean.", "With an eighth of the points on the mesh for the Fermi surface, λ comes out within 1%, and the transition within 0.1 K. The full mesh's density of states is within 3% of the converged one. The phonons' own mesh wasn't refined. The phonons were calculated directly at none of the wavevectors that would double the primitive cell, so an instability there could be missed."]}, "run_times": {"this_property": ["PBEsol single point (4 atoms, 160 k-points): 4 s on 4 vCPUs (AMD EPYC).", "PBEsol relaxation (4 atoms, 648 k-points, 6 steps): 10 s on 4 vCPUs (AMD EPYC).", "PBEsol relaxation (4 atoms, 3,520 k-points, 5 steps): 13 s on 16 vCPUs (AMD EPYC).", "PBEsol+SOC DFPT electron–phonon coupling with its ground state, Boltzmann resistivity and Eliashberg equations (4 atoms, 1,215 k-points, 45-point q-mesh, 9,720-point fine k- and q-mesh): 19 min on 60 vCPUs (Intel Xeon).", "Together these used 19 vCPU-hours."]}}